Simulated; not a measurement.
{"fragment": "Ti(CH2)(CH3)", "formula": "TiC2H5", "face": "Ti₅Si₃(0001)", "about": "Part of a network of reactions for the thermal atomic layer deposition of Ti5Si3 on itself. The slab was cut from the crystal at rev-vdW-DF2's lattice (a = 7.444, c = 5.105 Å), and is 7.7 Å thick, with its lowest 53% of atoms held and Si and Ti outermost. In rev-vdW-DF2 it had the lowest surface energy of 13 endings of 3 low-index faces that aren't polar, each in its smallest cell, at chemical potentials midway between those of the film's equilibria with its two neighbouring solids. It's a magnet in rev-vdW-DF2, with up to 0.3 μB on an atom, and the learned potentials that proposed its structures take no spin. In rev-vdW-DF2's tests of this slab with Cl, CO and an adatom, a finer k-mesh than the energies' moved an energy of adsorption by up to 0.005 eV (0.2%), and more held layers by 0.08 eV (3.8%), where the percentages are of those energies' mean size. The moments lie in the slab's held underside, and the calculated crystal has none. They vary by a few μB a cell with the method and the k-mesh, at little cost in energy. r²SCAN+rVV10 would make the clean slab a stronger magnet, and 10 meV an atom lower than without spin, but that state isn't used.", "method": "Plane-wave PAW DFT. rev-vdW-DF2 made the structures and vibrations, from starts that learned potentials proposed, and r²SCAN+rVV10, optB88-vdW and RPBE are single points on those structures. optB88-vdW is close kin to rev-vdW-DF2, so their agreement shows little, and RPBE has no dispersion, so it binds large fragments too weakly. A star marks what is adsorbed. Each fragment is alone in its cell on a clean face, where a film that grows is crowded and rough. Energies are electronic, with no zero-point energy unless they say so. The slab is Ti54Si36, with its lowest 48 atoms held, in a cell of 1.44 nm² by 25 Å, with a dipole correction. Its k-mesh is 2×2 shifted for structures and 3×3 shifted for energies, which are extrapolated from a Gaussian smearing of 0.2 eV. Each energy had a search for lower electronic states. rev-vdW-DF2's also tested for a magnet, and the other methods have spin only where it found one. Free molecules and solids were relaxed in rev-vdW-DF2 too, in cells and meshes of their own, and each method has one cutoff for them and the slab. Atoms count as bonded within 1.22 times the sum of their covalent radii plus 0.1 Å, and hollows of different stacking aren't told apart. Wavenumbers are with the slab held still, so by the reduced mass the stretch of a bond to one of its atoms is too low, by up to about half where that atom is much the lighter.", "search": "The learned potential PET-MAD relaxed 112 starts, which were made by docking it at random sites. It then tried 64 changes to the lowest. Another learned potential relaxed 144 more starts. DFT relaxed 5 of the proposed structures.", "known_errors": ["Against 9 binding energies of H, O and small molecules on Ru, Rh and Ir, derived from measurements, the mean absolute error was 0.33 eV (29% of the mean size) in rev-vdW-DF2, 0.49 (43%) in r²SCAN+rVV10, 0.33 (29%) in optB88-vdW and 0.29 (25%) in RPBE. In rev-vdW-DF2, all of them were too strong. RPBE's error is mostly that of NH₃ and two alkanes, which it binds too weakly or not at all. In rev-vdW-DF2, 7 differences between them of over 0.2 eV (0.61 on average) were 25% off, and 100% had the right sign. So rev-vdW-DF2 missed our pass mark (0.2 eV and 25%, with differences under 50% off and 85% right in sign). Trends between faces are barely tested. No measured case had a halogen, a precursor or a large ligand, or was on Mo or a compound.", "In all 26 whole reactions that were checked against tabulated enthalpies (of metal halides, carbonyls and RuO₄), all four methods put the way from the gaseous precursor to the film too far uphill, by a mean 1.6 to 1.9 eV a molecule (47% to 57% of the mean size). Their spread doesn't show this error, and how it's shared among the steps is unknown.", "A random 75 early fragments were searched again, about three times as hard and from another seed. In rev-vdW-DF2 that found a state over 0.1 eV lower (3% of a mean formation energy) in 6 of them, by at most 0.8 eV. The larger ones among them had had about 50 to 65 starts on PET-MAD, where later ones have 112."], "first_starts_that_became_something_else_on_PET-MAD": {"Ti(CH3)* + CH2*": 10, "Ti(CH2)2* + H*": 1}, "formation_energy_eV": {"reaction": "Ti(solid) + 2 CH4(g) → Ti(CH2)(CH3)* + 1.5 H2(g)", "rev-vdW-DF2": 0.05, "r²SCAN+rVV10": 0.04, "optB88-vdW": 0.12, "RPBE": 0.98, "range": "0.94 eV, 316% of their mean size (0.08 eV without RPBE)", "signs": "agree"}, "in_rev-vdW-DF2": {"bonded": "Ti to 3 Si and 4 Ti; C to 1 Si and 1 Ti; H to 1 Ti; C to 1 Ti", "bonds_to_the_slab_Å": {"Ti1–Ti(s)": [2.54, 2.94, 3.02, 3.38], "Ti1–Si(s)": [2.55, 2.63, 2.73], "C2–Si(s)": [1.96], "C2–Ti(s)": [2.21], "H3–Ti(s)": [1.98], "C5–Ti(s)": [2.4]}, "own_bonds_Å": {"Ti1–C2": 2.33, "C2–H3": 1.15, "C2–H4": 1.1, "Ti1–C5": 2.21, "C5–H6": 1.11, "C5–H7": 1.11, "C5–H8": 1.12}, "bader_charge_e": -0.62, "bader_charges_e": {"Ti1": 1.2, "C2": -1.23, "H3": -0.06, "H4": 0.05, "C5": -0.55, "H6": 0.0, "H7": -0.01, "H8": -0.01}, "work_function_eV": {"clean": 4.54, "with_it": 4.1}, "d_band_centre_of_the_bonded_atoms_when_clean_eV": 1.02, "moment_of_the_cell_μB": {"clean": 2.07, "with_it": 1.6}, "largest_move_of_a_slab_atom_Å": 0.28, "wavenumbers_cm-1": "108 150 169 193 219 236 252 289 367 387 513 551 560 620 727 1171 1333 1380 1458 2406 2798 2867 2926 2988", "poses_and_their_eV_above_it_on_the_structures_mesh": [["Ti to 3 Si and 4 Ti; C to 1 Si and 1 Ti; H to 1 Ti; C to 1 Ti", 0.0], ["Ti to 3 Si and 3 Ti; C to 1 Si and 2 Ti; H to 1 Ti; C to 1 Ti", 0.04], ["Ti to 3 Si and 4 Ti; C to 1 Si and 1 Ti; C to 1 Ti", 0.3], ["Ti to 3 Si and 4 Ti; C to 1 Si and 2 Ti; H to 1 Ti", 0.39]], "structure_Å": "Ti1 0.00 0.00 1.24; C2 0.58 2.24 1.51; H3 1.62 2.72 1.58; H4 0.10 2.61 2.43; C5 0.08 -1.93 2.31; H6 -0.87 -1.86 2.87; H7 0.90 -1.52 2.95; H8 0.30 -3.03 2.27; Ti(s) -0.15 -0.02 -1.30; Ti(s) 1.97 1.82 -0.16; Ti(s) 0.32 -2.66 0.04; Ti(s) -2.89 0.93 -0.25; Si(s) 2.03 -0.80 -0.08; Si(s) -1.99 -1.40 0.00; Si(s) -0.61 2.21 -0.04"}, "doubts": ["Some of these results are doubtful; see the notes after them."], "notes_on_the_results": {"doubts": ["It has no spin in r²SCAN+rVV10, which would make the slab a stronger magnet. Its energy includes rev-vdW-DF2's change with spin less the clean slab's, of -0.02 eV.", "It had the program's warning on its electronic state: changed order, unconfirmed state.", "In DFT 1 of its 5 starts didn't stay whole, and the lowest of those became Ti(CH3)* + CH2*, so this minimum may be a high and short-lived one, whose energy is no guide to how strongly the face binds it."]}, "run_times": ["a search for a fragment's poses with the learned potential PET-MAD (98 atoms): 807 s on 16 vCPUs (AMD EPYC).", "relaxations with a learned potential, and not DFT (98 atoms): 30 s on one shared H100.", "rev-vdW-DF2 relaxation of a slab, 6 runs (90 to 98 atoms): 360 to 1,476 s each on 16 vCPUs (AMD EPYC, Intel Xeon).", "rev-vdW-DF2 single point on a slab, with a search for lower electronic states, 6 runs (90 to 98 atoms): 38 to 9,352 s each on 16 vCPUs (AMD EPYC, Intel Xeon).", "r²SCAN+rVV10 single point on a slab, with a search for lower electronic states, 2 runs (90 to 98 atoms): 334 to 405 s each on 16 vCPUs (Intel Xeon).", "optB88-vdW single point on a slab, with a search for lower electronic states, 2 runs (90 to 98 atoms): 889 to 1,875 s each on 16 vCPUs (AMD EPYC, Intel Xeon).", "RPBE single point on a slab, with a search for lower electronic states, 2 runs (90 to 98 atoms): 1,134 to 1,175 s each on 16 vCPUs (AMD EPYC).", "rev-vdW-DF2 force constants of an adsorbate by finite differences in the DFT code, 2 runs (98 atoms): 1,017 to 3,135 s each on 16 vCPUs (AMD EPYC, Intel Xeon)."]}